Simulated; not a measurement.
{"formula": "C15H7NO3S", "space_group": "P-1", "property": "relaxed structure and formation energy", "method": {"name": "r²SCAN+rVV10", "program": "dft", "known_error": "On molecular and organic crystals with hydrogen in our tests, none with a Hubbard U, it put 14 formation energies 0.1 eV per atom below their measured enthalpies, and made volumes 5% too small, on average. Its competing phases and elements may have used any of our builds. Put on one zero, their energies agreed within 0.13 meV per atom in nine of ten, but about one magnetic run in fifty ended in another state."}, "notes": ["The hull is built from a list of measured and predicted phases of these elements, in the same method. Most of those were relaxed by a learned potential and then loosely by DFT, which in a few left the potential's cell as it was.", "The formation energy leaves out zero-point energy, which matters with so much hydrogen.", "The cohesive energy is relative to free atoms, and not to free molecules.", "An organic compound can lie far above the hull and still keep, since its bonds change only over high barriers.", "The groups are judged by their atoms' distances, and leave out bonds to metals.", "A label such as C1 counts that element's sites, in the structure's order.", "The formation energy is relative to graphite, H₂ molecules, O₂ molecules, N₂ molecules and orthorhombic S₈.", "Our list of phases has no other structure of this formula, so none was compared."], "caution": "Some of these results are doubtful; see the notes after them.", "structure": {"cell": {"a": 7.102, "b": 7.003, "c": 12.661, "alpha": 75.43, "beta": 77.74, "gamma": 71.31}, "sites": [["C", "2i", -0.0026, 0.0444, 0.3396], ["C", "2i", 0.1102, 0.5741, 0.2649], ["C", "2i", 0.1323, 0.079, 0.2687], ["C", "2i", 0.1639, 0.4653, 0.3655], ["C", "2i", 0.256, 0.6297, 0.1788], ["C", "2i", 0.2641, 0.2283, 0.0822], ["C", "2i", 0.2951, 0.1171, 0.1879], ["C", "2i", 0.3491, 0.9156, 0.862], ["C", "2i", 0.3645, 0.4145, 0.3811], ["C", "2i", 0.3774, 0.3814, 0.8921], ["C", "2i", 0.3808, 0.8056, 0.9689], ["C", "2i", 0.4243, 0.2663, 0.0023], ["C", "2i", 0.4584, 0.5748, 0.1947], ["C", "2i", 0.4921, 0.0442, 0.2148], ["C", "2i", 0.4897, 0.533, 0.7019], ["H", "2i", 0.0436, 0.3874, 0.7499], ["H", "2i", 0.054, 0.4168, 0.4311], ["H", "2i", 0.1214, 0.9872, 0.5978], ["H", "2i", 0.1139, 0.2911, 0.0602], ["H", "2i", 0.1993, 0.9669, 0.8394], ["H", "2i", 0.3342, 0.5767, 0.6894], ["H", "2i", 0.482, 0.0431, 0.7032], ["O", "2i", 0.2034, 0.4419, 0.8722], ["O", "2i", 0.2887, 0.2553, 0.5608], ["O", "2i", 0.4022, 0.7438, 0.4988], ["N", "2i", 0.4213, 0.3013, 0.4877], ["S", "2i", 0.1685, 0.7645, 0.0567]], "relaxed_in": "r²SCAN+rVV10", "before_relaxation": {"source": "a measured one from the Crystallography Open Database", "space_group": "P-1", "cell": {"a": 7.239, "b": 7.256, "c": 12.918, "alpha": 73.9, "beta": 77.07, "gamma": 70.67}, "sites": [["C", "2i", 0.0046, 0.0424, 0.3312], ["C", "2i", 0.1211, 0.5684, 0.2633], ["C", "2i", 0.1319, 0.0745, 0.2665], ["C", "2i", 0.1733, 0.4607, 0.3615], ["C", "2i", 0.2627, 0.6246, 0.1777], ["C", "2i", 0.2651, 0.2257, 0.0799], ["C", "2i", 0.2938, 0.1175, 0.1842], ["C", "2i", 0.3584, 0.9128, 0.8639], ["C", "2i", 0.3686, 0.4112, 0.3776], ["C", "2i", 0.3788, 0.3799, 0.8914], ["C", "2i", 0.3869, 0.8041, 0.9694], ["C", "2i", 0.4216, 0.266, 0.0012], ["C", "2i", 0.4601, 0.5717, 0.1943], ["C", "2i", 0.4867, 0.0487, 0.2109], ["C", "2i", 0.4906, 0.5365, 0.703], ["H", "2i", 0.0102, 0.3946, 0.7475], ["H", "2i", 0.0794, 0.4205, 0.4175], ["H", "2i", 0.0995, 0.9839, 0.6158], ["H", "2i", 0.1379, 0.2731, 0.0617], ["H", "2i", 0.2319, 0.9593, 0.8446], ["H", "2i", 0.3606, 0.5728, 0.6901], ["H", "2i", 0.4915, 0.0243, 0.7191], ["O", "2i", 0.2091, 0.4337, 0.8707], ["O", "2i", 0.2912, 0.2598, 0.5577], ["O", "2i", 0.4067, 0.7519, 0.5021], ["N", "2i", 0.422, 0.297, 0.4843], ["S", "2i", 0.1773, 0.761, 0.0565]]}}, "values": {"formation_energy_eV_per_atom": 0.036, "energy_above_hull_meV_per_atom": 426, "cohesive_energy_eV_per_atom": 5.46, "band_gap_eV": 1.8, "gap_is_direct": false, "least_direct_gap_eV": 1.84, "density_g_per_cm3": 1.64, "volume_Å3_per_atom": 10.58, "magnetic_order": "none", "covalent_groups_of_non_metals_per_formula_unit": {"C15H7NO3S": 1}, "dimensions_of_bonding": 0, "is_polar": false, "nearest_neighbours_Å": {"C–H": 1.07, "C–C": 1.21, "C–O": 1.23, "O–N": 1.23, "C–S": 1.72}, "neighbours": {"C1": "1 H at 1.07 Å and 1 C at 1.21 Å", "C2, C4, C6, C8, C14 and C15": "1 H at 1.08 Å and 2 C at 1.37 to 1.41 Å (C–C–C 119 to 121°)", "C3": "2 C at 1.21 and 1.42 Å (178° apart)", "C5 and C11": "2 C at 1.40 to 1.41 Å (120 to 121° apart) and 1 S at 1.72 to 1.73 Å", "C7, C12 and C13": "3 C at 1.39 to 1.48 Å", "C9": "2 C at 1.38 and 1.40 Å and 1 N at 1.45 Å", "C10": "1 O at 1.23 Å and 2 C at 1.47 and 1.48 Å", "H1, H2, H3, H4, H5, H6 and H7": "1 C at 1.07 to 1.08 Å", "O1": "1 C at 1.23 Å", "O2 and O3": "1 N at 1.23 Å", "N": "2 O at 1.23 Å (123° apart) and 1 C at 1.45 Å", "S": "2 C at 1.72 and 1.73 Å (104° apart)"}, "lowest_mixture_of_other_formulas": [{"formula": "C", "share_of_atoms": 0.556}, {"formula": "(NH4)2SO4", "space_group": "Pna2_1", "share_of_atoms": 0.208, "formation_energy_eV_per_atom": -0.92, "structure_is_from": "the Materials Project"}, {"formula": "H2O", "space_group": "R-3", "share_of_atoms": 0.167, "formation_energy_eV_per_atom": -1.067, "structure_is_from": "the Materials Project"}, {"formula": "(NH4)2S5", "space_group": "P2_1/c", "share_of_atoms": 0.069, "formation_energy_eV_per_atom": -0.3, "structure_is_from": "the Materials Project"}], "energy_above_that_mixture_meV_per_atom": 426}, "measured": ["Measured at an unlisted temperature: a = 7.239 Å, b = 7.256 Å, c = 12.918 Å, α = 73.90°, β = 77.07° and γ = 70.67° (Jacob et al., CrystEngComm, 2011; COD 7205788). The relaxed volume is 6.1% smaller. In the measured cell, the relaxed fractional coordinates put every atom but H within 0.12 Å of its measured place, and every H within 0.25 Å. A measured place of H is often rough, above all where it was found with X-rays, which hardly see H and put it too near the atom that it is bonded to. One C atom's nearest C in the measured crystal lies at 1.14 Å, and in the relaxed one those two lie 1.21 Å apart. Either the calculation or the measurement may be at fault, since published coordinates are often much less sure than the cell."], "notes_on_the_results": {"notes": ["DFT reaches this structure both by itself and after a learned potential has taken the relaxation's first steps. No distortion of lower symmetry was looked for, except any that an order of spins or orbitals brings, so the crystal may be unstable against one.", "Its volume ends 6% smaller than in the measured structure from which it began. The calculation leaves out thermal and zero-point expansion.", "The strongest bonds, judged by their lengths, form separate C₁₅H₇O₃NS groups, and the shortest contact between those is H–H at 2.21 Å. Between atoms other than H it is O–N at 3.10 Å.", "No moments survive from a start with parallel spins.", "The band gap is indirect, from the zone-boundary point k = (0, 0, 0.5) to the zone-boundary point k = (0.5, 0.5, 0). The least direct gap lies at a point near k = (0.12, 0.16, −0.3). Here k is in the reciprocal axes of the conventional cell.", "In our tests on crystals of molecules, so narrow a gap in r²SCAN+rVV10 was typically 25 to 40% narrower than HSE06's, which may itself be too narrow."]}, "run_times": {"relaxation_and_ground_state": ["The learned potential PET-MAD, first guess at the structure, which DFT may not use (54 atoms): 32 s on 4 vCPUs (Intel Xeon).", "r²SCAN+rVV10 single point, 2 runs (54 atoms, 18 k-points, spin-polarised): 12 to 15 s each on 16 vCPUs (AMD EPYC).", "r²SCAN+rVV10 relaxation, 5 runs (54 atoms): from 11 s (24 k-points, 2 steps) to 27 s (18 k-points, 13 steps) on 16 vCPUs (AMD EPYC), summing to 1.7 min.", "r²SCAN+rVV10 single point with band energies, 3 runs (54 atoms, 24 k-points): from 12 s (bands at 15 k-points) to 32 s (bands at 104 k-points) on 16 vCPUs (AMD EPYC), summing to 66 s.", "Together these used 55 vCPU-minutes."]}}